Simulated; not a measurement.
{"formula": "CrVW2O8", "space_group": "Cmmm", "property": "surface energy and band edges", "of": {"face": "(1 0 1)", "termination": "half a plane of O, with half a plane of W at 1.33 Å, 2 O at 2.22 Å, CrVO4 at 2.44 Å, half a plane of O at 2.67 Å and 2 W at 3.55 Å beneath it as cut"}, "method": {"name": "r²SCAN+U (U = 1 eV on Cr, 1 eV on V and 3 eV on W) on a slab", "program": "dft"}, "notes": ["Those differ slightly, which adds to the error of any difference between the runs, and can by itself fail a check.", "The cut isn't flat, but goes round some atoms.", "The cut breaks 6.9 Cr–O (2.01 Å), 6.9 V–O (2.04 Å) and 6.9 W–O (2.02 Å) bonds per nm², for the two new faces together.", "In the slab, the orbitals that have a U started from the crystal's own filling. The free atoms were slightly shaken. The outer ions' other fillings weren't searched, and one may lie lower.", "The slab is bare and stoichiometric. A learned potential (PET-OMat) chose its cut and starting positions, from which r²SCAN+U relaxed it.", "The values leave out spin–orbit coupling.", "The remaining notes are on the crystal's structure and ground state.", "The gap in r²SCAN+U may be too narrow, but a U on Mo or W can also open a gap in a crystal that is really a metal.", "The magnetic orders were compared without spin–orbit coupling, which is strong on W, and can change which is lowest.", "r²SCAN+U can choose the wrong magnetic order, or give one to a crystal that really has none."], "caution": "Some of these results are doubtful; see the notes after them.", "values": {"surface_energy_J_per_m2": null, "ionisation_energy_eV": null, "electron_affinity_eV": null}, "structure": {"cell": {"a": 6.386, "b": 6.486, "c": 6.259}, "sites": [["Cr", "2a", 0, 0, 0], ["V", "2d", 0, 0, 0.5], ["W", "4l", 0, 0.5, 0.2485], ["O", "4i", 0, 0.3052, 0], ["O", "4j", 0, 0.3051, 0.5], ["O", "8o", 0.2013, 0, 0.2466]], "relaxed_in": "r²SCAN+U (U = 1 eV on Cr, 1 eV on V and 3 eV on W)", "starting_structure": "a calculated one, made by putting other elements into a structure from the Materials Project or the Crystallography Open Database and relaxing it with the learned potential PET-OMat", "slab": {"atoms": 60, "thickness_A": 11.2, "surface_cell": {"a": 6.49, "b": 8.94, "gamma": 90.0}}}, "ground_state": {"method": "r²SCAN+U", "program": "dft", "energy_above_hull_meV_per_atom": 0, "magnetic_order": "ferromagnetic"}, "notes_on_the_results": {"notes": ["The slab, or the cell that it's set against, may not have kept the crystal's state of spins and orbitals. So its figures are unreliable, and none is given as a value.", "The remaining notes are on the crystal's structure and ground state.", "The gap depends on the magnetic order: on the k-points of the final runs in r²SCAN+U, an order with opposed spins at +6.0 meV per Cr or V or W atom has a gap about 0.4 eV wider than the given order's.", "A U works against bonds between atoms of Mo or W, and favours moments in their place. In this crystal, atoms of Mo or W have moments, and their polyhedra share edges or faces. Not all such neighbours really bond. But if these do, their moments, their couplings and the gap may be false, and a form with shorter bonds may be more stable. An oxide may also seem much more stable than it is: of 36 with such moments, the U lowered the energy above the hull in 28, and by over 100 meV per atom in 11."], "on_the_method": {"known_error": "None applies, since it gives no value."}}, "run_times": {"this_property": ["The learned potential PET-OMat, first guess at the structure, which DFT may not use (12 atoms): 9 s on 4 vCPUs (AMD EPYC).", "The learned potential PET-OMat, screening and relaxations of candidate slabs, 3 runs (at most 96 atoms): from 58 s (1 face) to 6.6 min (13 faces) on 16 vCPUs, summing to 8.8 min.", "r²SCAN+U relaxation in a fixed cell, 5 runs (spin-polarised): from 97 s (12 atoms, 320 k-points, 7 steps) to 11 min (48 atoms, 16 k-points, cell with vacuum, 32 steps) on 16 vCPUs, summing to 25 min.", "r²SCAN+U single point, 2 runs (12 atoms, spin-polarised): 16 s (275 k-points) and 26 s (320 k-points) on 4 vCPUs (AMD EPYC).", "r²SCAN+U single point, 3 runs (spin-polarised): from 37 s (12 atoms, 1,620 k-points) to 5.0 min (48 atoms, 81 k-points, cell with vacuum) on 16 vCPUs, summing to 8.1 min.", "r²SCAN+U single point, with its SCF unconverged, 2 runs (96 atoms, 15 k-points, spin-polarised, cell with vacuum): 2.8 to 2.9 h each on 16 vCPUs (Intel Xeon).", "r²SCAN+U single point, out of memory (96 atoms, 15 k-points, spin-polarised, cell with vacuum): 3 s on 32 vCPUs (AMD EPYC).", "r²SCAN+U single point with band energies, 2 runs (12 atoms, bands at 1 k-point, spin-polarised): 7 s (64 k-points) and 11 s (245 k-points) on 4 vCPUs (AMD EPYC).", "HSE06 single point with band energies (12 atoms, 64 k-points, bands at 3 k-points, spin-polarised): 41 s on 16 vCPUs (AMD EPYC).", "PBEsol+U single point, 2 runs (12 atoms, 32 k-points, spin-polarised): 5 to 6 s each on 4 vCPUs (AMD EPYC).", "PBEsol+U search for the lowest filling of the orbitals (12 atoms, 32 k-points, spin-polarised, light settings): 32 s on 4 vCPUs (AMD EPYC).", "HSE06 single point with band energies (12 atoms, 64 k-points, bands at 3 k-points, spin-polarised): 75 s on 16 vCPUs (AMD EPYC).", "Together these used 102 vCPU-hours.", "These runs were for 3 cuts of its faces together."]}}